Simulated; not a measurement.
{"property": "capture of carriers at a defect's level", "host": "bixbyite In₂O₃", "formula": "In2O3", "space_group": "Ia-3", "defect": "Cu on a site of In", "symbol": "Cu_In", "level": "(0/-1)", "lies_on": "site 1 of In's 2 kinds (6 O at a mean 2.18 Å in the crystal)", "method": "Every value is calculated by DFT, and not measured, in our plane-wave PAW DFT code. Each is under its method's name: the screened hybrid HSE06; DD-r²SCAN, which is r²SCAN with a share of 1/ε∞ = 0.232 of unscreened exact exchange; the middle-range hybrid HISS; or plain r²SCAN, whose gap is too narrow. The cell has 160 sites, on r²SCAN's lattice, with one mean-value k-point and smooth cutoffs centred on 510 eV (HSE06 and HISS) and 540 eV (DD-r²SCAN and r²SCAN). Each charge's start came from a search of many sites, shapes and spins in r²SCAN and HSE06. HSE06 relaxed those starts. To find two states that a downhill path joins, one charge's structure is then given the other charge and relaxed. Each method relaxed both states at those spins, and followed each along the line through the minima, with closed shells kept unpolarised. Lower electronic states were searched for at both minima's structures, and not at the other points. The points take a looser SCF tolerance than the default, which moved a test's energy by under 0.2 meV. Where the carrier leaves its orbital on the defect, the difference of the two curves is extended as a straight line. Levels have Kumagai and Oba's correction (Phys. Rev. B 89, 195205), and count from that method's own band edges. The ions beyond the cell are added, as a second vibration that a point charge displaces, to the relaxation energies, Huang–Rhys factors, light, barriers and cross-sections. Cross-sections follow Alkauskas, Yan and Van de Walle (Phys. Rev. B 90, 075202), on each method's anharmonic curves. All take HSE06's electron–phonon coupling with the bands within 26 meV of the edge, uncorrected for the cell's charge, and a point charge's Sommerfeld factor at HSE06's harmonic mean mass. That analysis is by our own code. There is no spin–orbit coupling, dispersion term, vibrational entropy or narrowing of the gap by vibrations.", "lab_check": {"result": "This kind missed most of the marks that were set before it was compared with measurements. Only its levels passed. The figures are HSE06's, mostly for Si, Ge and GaN, and no gate oxide or silicon nitride was checked.", "levels": "Passed in HSE06 and DD-r²SCAN, and missed in the other two. 55 of 57 were found, and missed by 0.13 eV on average (10% of the gap), and by up to 0.67. DD-r²SCAN's missed by 0.13, HISS's by 0.18 and r²SCAN's by 0.28. Differences within a host missed by 0.14 eV, which is 90% of their mean size, though those over 0.2 eV had the right sign in 93% of pairs. The only three in oxides (Ga₂O₃ and ZnO) were all about 0.4 eV too shallow (34 to 71% of their depth). HSE06's gaps of GaN and AlN are 8% too narrow, and the other hybrids' 5 to 16% too wide. Oxides' gaps may be further off.", "relaxation_energies": "Missed. 20 were too large by 0.17 eV on average (53% of the measured mean), as an offset and not a factor, and the other hybrids' were larger still. In GaN about 0.07 eV of that comes from how the measured ones are defined. Changes within a host were good to 28%, and those over 0.1 eV had the right sign in 96% of pairs. Ten phonon energies were 37% too low, largely as they leave out the ions beyond the cell.", "light": "Missed. All 16 energies were too low, by 0.45 eV on average (17%; DD-r²SCAN's missed by 12% and HISS's by 11%) and by up to 1.3 in ZnO, though changes over 0.2 eV within a host all had the right sign. Ten widths in GaN were within 11% on average, but their order was unreliable.", "cross_sections": "Missed badly. 30 of 44 got a value. The 16 that release under three times their relaxation energy were off by a median factor of 10, and by up to 10⁵. The other 14 were off by a median factor of about 6,000, and by up to 10¹⁰ or more, nearly all too low, as were all 7 at attractive centres.", "barriers": "Missed. The cross-sections' own had a value for only 11, which missed by 0.02 eV on average, or as much as their size. Of the 16 classical barriers on the curves, 8 were under 0.1 eV, and the rest were 0.12 to 2.3 eV. So a high barrier or a small cross-section here doesn't show that the real capture is slow."}, "known_error": "A random sample, of 69 levels of 25 defects, was repeated in HSE06 in a cell about twice as large, at one k-point. In gaps over 2 eV the levels moved by 0.3% of the gap on average, the relaxation energies by 1.5% of their mean and the barriers by 5% of theirs. In narrower gaps those were 1.3%, 7% and 27%, the last mostly in a few cases. Cross-sections typically moved under twofold, but at worst by over 10⁵ (in Ge). By the later, fuller set of those repeats, about one in nine distances between the minima, and one in seven Huang–Rhys factors, moved by 10% or more. Searching 26 crossings in all coordinates changed their barriers by about 20% of their mean, and lowered 5 by over 0.1 eV. In a small cell, VASP's HSE06 repeated 172 sums of the two relaxation energies to 0.3% of their mean in the wider gaps, and to 0.5% in the narrower. In one more it ended in another electronic state, and was 55% higher. A barrier that rests on an extended curve is rough. Searching 47 defects again, with three times the random moves, found a state that was over 0.1 eV lower at 5 of their 154 stable charges (3%), all in oxides.", "definitions": "Q is the mass-weighted distance along the straight line from the higher charge's minimum (x = 0) to the lower's (x = 1). A charge's relaxation energy is its energy at the other's structure above its own minimum. Its phonon energy is from the cell's curvature along Q about that minimum, and its Huang–Rhys factor counts the phonons in its relaxation. A barrier on the curves is the least classical energy at which the two states meet, with the carrier at its band's edge. Tunnelling or a crossing off the line can make a real activation energy far lower, and a repulsive centre's field adds to it. Marcus's is (released − λ)²/4λ, for the mean relaxation energy λ, where the two are within twofold. A capture is inverted if it releases more than the final charge's relaxation energy. Light's energies are vertical ones, between the level and that band's edge. They're given where they lie in the gap and both charges keep the carrier on the defect, and don't show that it glows. A width is at half height, for a Gaussian. It takes one vibration along the line for all those in the cell, and so is narrower than they would give wherever soft and stiff ones both take part. A cross-section is for direct capture by many phonons alone, into one final structure, and is the coefficient over √(3kT/m), with the density-of-states mass. It leaves out capture through excited or hydrogen-like states, other vibrations, Auger capture and light, so a real one can be far larger. The carrier is taken to be in its band, though many oxides trap holes by themselves. A host's atom between the sites, with an empty site beside it, has sometimes just swung aside by about 1 Å, with its bonds whole. A small v is a vacancy.", "notes_with_values_in_HSE06_unless_they_name_another_method": ["In this host HSE06 traps a hole with no defect, about 0.12 eV from its band's edge. So a defect binds one only by as much as its level is deeper than that.", "Some of these results are doubtful; see the notes after them."], "band_gap_eV": {"HSE06": 2.6, "DD-r²SCAN": 3.52, "HISS": 3.55, "r²SCAN": 1.67}, "level_above_valence_band_eV": {"HSE06": 1.74, "DD-r²SCAN": 2.2, "HISS": 1.8, "r²SCAN": 1.69}, "distance_between_the_minima_u½Å": {"HSE06": 2.42, "DD-r²SCAN": 2.25, "HISS": 2.52, "r²SCAN": 2.38}, "longest_move_of_an_atom_Å": {"HSE06": 0.29, "DD-r²SCAN": 0.24, "HISS": 0.3, "r²SCAN": 0.28}, "part_of_each_relaxation_energy_from_ions_beyond_the_cell_eV": 0.22, "states": [{"charge": 0, "net_spin_μB": 2, "structure_in_HSE06": "One Cu lies on a 6-fold site of In, with 6 O at 2.06 Å.", "relaxation_energy_eV": {"HSE06": 0.92, "DD-r²SCAN": 0.97, "HISS": 1.04, "r²SCAN": 0.81}, "phonon_energy_meV": {"HSE06": 36, "DD-r²SCAN": 39, "HISS": 37, "r²SCAN": 33}, "Huang_Rhys_factor": {"HSE06": 23.0, "DD-r²SCAN": 22.0, "HISS": 25.0, "r²SCAN": 21.0}}, {"charge": -1, "net_spin_μB": 1, "structure_in_HSE06": "One Cu lies on a 6-fold site of In, with 6 O at 2.09 to 2.34 Å.", "relaxation_is_a_rough_one_from_an_extended_curve_in": "r²SCAN", "relaxation_energy_eV": {"HSE06": 0.95, "DD-r²SCAN": 1.02, "HISS": 1.1, "r²SCAN": 0.75}, "phonon_energy_meV": {"HSE06": 30, "DD-r²SCAN": 34, "HISS": 32, "r²SCAN": 28}, "Huang_Rhys_factor": {"HSE06": 28.0, "DD-r²SCAN": 27.0, "HISS": 31.0, "r²SCAN": 22.0}}], "electron_capture": {"reaction": "Cu_In(0) + e⁻ → Cu_In(-1)", "centre": "neutral", "energy_released_eV": {"HSE06": 0.86, "DD-r²SCAN": 1.32, "HISS": 1.74, "r²SCAN": -0.02}, "barrier_rests_on_an_extended_curve_in": "DD-r²SCAN and HISS", "barrier_on_the_curves_eV": {"HSE06": 0.0, "DD-r²SCAN": 0.02}, "Marcus's_barrier_eV": {"HSE06": 0.0, "DD-r²SCAN": 0.03, "HISS": 0.11, "r²SCAN": 0.21}, "emitted_light_eV": {"DD-r²SCAN": 0.29, "HISS": 0.64}, "its_width_at_0_K_eV": {"HISS": 0.49}, "absorbed_light_that_frees_the_carrier_eV": {"HSE06": 1.78, "DD-r²SCAN": 2.28, "HISS": 2.78, "r²SCAN": 0.79}, "direct_multiphonon_cross_section_at_300_K_cm²": {"HSE06": 1e-15, "DD-r²SCAN": 5.7e-16, "HISS": 7.1e-17, "r²SCAN": 1.5e-19}, "its_range_among_the_hybrids_in_decades": 1.1, "in_HSE06": {"coupling_eV_per_u½Å": 0.012, "coupling_taken_at": "Cu_In(-1)", "Sommerfeld_factor_at_300_K": 1.0, "coefficient_at_300_K_cm³_per_s": 2.6e-08, "cross_section_cm²": {"150 K": 1.7e-15, "450 K": 7.3e-16}, "its_activation_energy_near_300_K_eV": -0.02}}, "hole_capture": {"reaction": "Cu_In(-1) + h⁺ → Cu_In(0)", "centre": "attractive", "energy_released_eV": {"HSE06": 1.74, "DD-r²SCAN": 2.2, "HISS": 1.8, "r²SCAN": 1.69}, "barrier_rests_on_an_extended_curve_in": "HSE06, DD-r²SCAN and r²SCAN", "Marcus's_barrier_eV": {"HSE06": 0.17, "DD-r²SCAN": 0.37, "HISS": 0.12, "r²SCAN": 0.26}, "emitted_light_eV": {"HSE06": 0.82, "DD-r²SCAN": 1.24, "HISS": 0.76, "r²SCAN": 0.88}, "its_width_at_0_K_eV": {"HSE06": 0.43, "DD-r²SCAN": 0.46, "HISS": 0.45, "r²SCAN": 0.41}, "absorbed_light_that_frees_the_carrier_eV": {"DD-r²SCAN": 3.23, "HISS": 2.9}, "doubts_on_the_cross_section": "The coupling is that of one of several orbitals of nearly the same energy, so the carrier's own may differ. An attractive centre often captures much faster through its hydrogen-like states.", "direct_multiphonon_cross_section_at_300_K_cm²": {"HSE06": 1.2e-16, "DD-r²SCAN": 3e-19, "HISS": 3.1e-16, "r²SCAN": 3.6e-17}, "its_range_among_the_hybrids_in_decades": 3.0, "in_HSE06": {"coupling_eV_per_u½Å": 0.0046, "coupling_taken_at": "Cu_In(0)", "Sommerfeld_factor_at_300_K": 33.0, "coefficient_at_300_K_cm³_per_s": 6.3e-10, "cross_section_cm²": {"150 K": 5.7e-17, "450 K": 2.7e-16}, "its_activation_energy_near_300_K_eV": 0.05}}, "agreement_between_methods": {"the_level_lies": {"in the gap's upper half": "HSE06, DD-r²SCAN and HISS", "outside the gap": "r²SCAN"}, "the_lower_barrier_on_the_curves_is": {"the electron's": "HSE06, DD-r²SCAN, HISS and r²SCAN"}, "the_electron's_capture_is": {"not inverted": "HSE06 and r²SCAN", "inverted": "DD-r²SCAN and HISS"}, "the_hole's_capture_is": {"inverted": "HSE06, DD-r²SCAN, HISS and r²SCAN"}, "range_of_λ_among_the_hybrids_as_percent_of_its_mean": 13}, "atoms_in_HSE06": {"orbital_that_takes_the_carrier": "By Löwdin's projections at x = 0.5 and one k-point, which can make like atoms differ, it has 47% on Cu1 (mostly d), 16% on O4 (mostly p) and 15% on O2 (mostly p), and 1% on the half of the atoms that is furthest from the defect.", "bonds_and_near_distances_that_change_most_Å_from_0_to_-1": ["O2–Cu1 2.058 → 2.336", "O4–Cu1 2.058 → 2.336", "In1–O2 2.216 → 2.124", "In2–O4 2.216 → 2.124", "In4–O4 2.159 → 2.072", "In3–O2 2.159 → 2.072"], "columns": "atom | place at x = 0, in Å from the defect's middle | move to x = 1, in Å | moments at x = 0 and 1, in μB | Bader charges likewise", "nearest_atoms": ["Cu1 | 0.00 0.00 0.00 | 0.00 0.00 0.00 | 1.04 0.77 | 1.49 1.29", "O1 | -1.29 0.88 -1.33 | 0.02 0.04 -0.03 | 0.14 0.05 | -1.24 -1.29", "O2 | -1.33 -1.29 0.88 | -0.18 -0.13 0.18 | 0.14 0.00 | -1.24 -1.30", "O3 | 1.29 -0.88 1.33 | -0.02 -0.04 0.03 | 0.14 0.05 | -1.24 -1.29", "O4 | 1.33 1.29 -0.88 | 0.18 0.13 -0.18 | 0.14 0.00 | -1.24 -1.30", "O5 | 0.88 -1.33 -1.29 | 0.03 0.00 -0.03 | 0.14 0.05 | -1.24 -1.29", "O6 | -0.88 1.33 1.29 | -0.03 0.00 0.03 | 0.14 0.05 | -1.24 -1.29", "In1 | -2.15 -0.02 2.50 | -0.02 -0.01 0.02 | 0.00 0.00 | 1.97 1.97", "In2 | 2.15 0.02 -2.50 | 0.01 0.01 -0.02 | 0.00 0.00 | 1.97 1.97", "In3 | -2.52 -2.86 -0.01 | -0.03 -0.03 0.03 | 0.01 0.00 | 1.97 1.97", "In4 | 2.52 2.86 0.01 | 0.03 0.03 -0.03 | 0.01 0.00 | 1.97 1.97", "O7 | 1.34 4.08 -1.42 | 0.00 0.09 0.00 | 0.01 0.00 | -1.31 -1.32"]}, "curves_in_HSE06": {"columns": "x | Q in u½Å | the cell's energy in eV above its own minimum, of Cu_In(0) | of Cu_In(-1). Brackets mark a point that the curve leaves out, as one charge's electrons are changing their state there or before it, and a dash one that wasn't obtained.", "points": ["-1.37 | -3.33 | 2.657 | –", "-1.07 | -2.60 | 1.447 | –", "-0.76 | -1.83 | 0.641 | –", "-0.42 | -1.01 | 0.174 | (1.282)", "0.00 | 0.00 | 0.000 | 0.732", "0.25 | 0.61 | 0.052 | 0.399", "0.50 | 1.21 | 0.197 | 0.170", "0.75 | 1.82 | 0.417 | 0.040", "1.00 | 2.42 | 0.700 | 0.000", "1.45 | 3.52 | 1.330 | 0.124", "2.02 | 4.88 | (2.080) | 0.570", "2.64 | 6.40 | – | 1.366", "3.35 | 8.11 | – | 2.570"]}, "host_crystal": {"primitive_cell_Å": ["5.0785 5.0785 5.0785", "5.0785 -5.0785 -5.0785", "-5.0785 5.0785 -5.0785"], "supercell_matrix": [[-1, 1, 0], [-1, -1, -2], [-1, -2, -1]], "nearest_image_Å": 14.4, "means_over_directions_in_r²SCAN": {"optical_permittivity": 4.31, "static_permittivity": 10.5, "mean_longitudinal_optical_phonon_meV": 70}, "masses_of_one_band_and_valley_in_HSE06": {"electron": {"density_of_states": 0.22, "harmonic_mean": 0.22}, "hole": {"density_of_states": 5.0, "harmonic_mean": 4.4}}}, "notes_on_the_results": {"notes_with_values_in_HSE06_unless_they_name_another_method": ["This Cu_In(-1) lies 0.13 eV above the lowest that was found at that charge, which lies on site 2 of In's 2 kinds (6 O at a mean 2.19 Å in the crystal). The level between the two charges' lowest states, which needs a change of site, is at 1.62 eV from the valence band's edge.", "In r²SCAN the level lies outside the gap, so one of the two charges would give up its carrier to a band."]}, "run_times": ["HSE06 relaxation and search for lower electronic states in our DFT code, 4 runs (160 atoms): 25 to 41 s each on one H200.", "HSE06 in our DFT code: both charges' relaxations, the points of both curves, and the searches for lower electronic states (160 atoms): 313 s on one H200.", "HSE06 relaxation of the perfect supercell, and band edges in the primitive cell, in our DFT code (160 atoms): 18 s on one H200.", "HSE06 electron–phonon couplings with the band edges in our DFT code (160 atoms): 289 s on one H200.", "DD-r²SCAN in our DFT code: both charges' relaxations, the points of both curves, and the searches for lower electronic states (160 atoms): 364 s on one H200.", "DD-r²SCAN relaxation of the perfect supercell, and band edges in the primitive cell, in our DFT code (160 atoms): 17 s on one H100.", "HISS in our DFT code: both charges' relaxations, the points of both curves, and the searches for lower electronic states (160 atoms): 352 s on one H200.", "HISS relaxation of the perfect supercell, and band edges in the primitive cell, in our DFT code (160 atoms): 38 s on one H200.", "r²SCAN in our DFT code: both charges' relaxations, the points of both curves, and the searches for lower electronic states (160 atoms): 793 s on 32 vCPUs (AMD EPYC).", "r²SCAN relaxation of the perfect supercell, and band edges in the primitive cell, in our DFT code (160 atoms): 28 s on 32 vCPUs (AMD EPYC)."]}